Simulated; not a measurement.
{"formula": "Sr3LaMn2W2O12", "space_group": "P2_1", "property": "magnetic ground state among collinear orders", "method": {"name": "r²SCAN+U (U = 1.7 eV on Mn and 3 eV on W)", "program": "dft", "known_error": "On oxides and halides with a U in our tests, it told rightly whether a magnet has a net moment or is an antiferromagnet in 158 of 184, missed measured ordered moments by 0.3 μB on average, and gave an order to 10 of 11 that really have none. Its competing phases and elements may have used any of our builds. Put on one zero, their energies agreed within 0.13 meV per atom in nine of ten, but about one magnetic run in fifty ended in another state."}, "notes": ["The moments are spins alone, and a site's is that within a sphere whose radius is about 0.4 of its atom's shortest bond. That holds only a third to three quarters of a 4d or 5d ion's spin.", "A label such as Mn1 counts that element's sites, in the structure's order.", "The values with spin–orbit coupling rest on a further run, with no atom moved and the spins started along c. All the others leave it out.", "The gap in r²SCAN+U may be too narrow, but a U on Mo or W can also open a gap in a crystal that is really a metal.", "The magnetic orders were compared without spin–orbit coupling, which is strong on W, and can change which is lowest."], "caution": "Some of these results are doubtful; see the notes after them.", "structure": {"cell": {"a": 5.693, "b": 5.766, "c": 15.946, "beta": 90.25}, "sites": [["Sr", "2a", 0.236, 0.0077, 0.0002], ["Sr", "2a", 0.2441, 1, 0.4992], ["Sr", "2a", 0.2599, 0.9344, 0.7549], ["La", "2a", 0.2578, 0.9287, 0.2428], ["Mn", "2a", 0.2477, 0.4647, 0.3744], ["Mn", "2a", 0.254, 0.4716, 0.8772], ["W", "2a", 0.2458, 0.4702, 0.124], ["W", "2a", 0.2494, 0.4671, 0.6243], ["O", "2a", -0.013, 0.264, 0.6065], ["O", "2a", 0.0322, 0.7669, 0.8899], ["O", "2a", 0.0464, 0.7537, 0.1088], ["O", "2a", 0.0547, 0.7335, 0.6039], ["O", "2a", 0.1694, 0.4844, 0.7407], ["O", "2a", 0.178, 0.4912, 0.2452], ["O", "2a", 0.3207, 0.4501, 0.5066], ["O", "2a", 0.3277, 0.4582, 0.01], ["O", "2a", 0.4439, 0.186, 0.15], ["O", "2a", 0.4548, 0.2055, 0.6457], ["O", "2a", 0.478, 0.1631, 0.3553], ["O", "2a", 0.4834, 0.1882, 0.8511]], "relaxed_in": "r²SCAN+U (U = 1.7 eV on Mn and 3 eV on W)", "starting_structure": "a calculated one from the Materials Project"}, "values": {"magnetic_order": "antiferromagnetic", "kind_of_order_is_decided_in_this_method": true, "net_moment_μB_per_formula_unit": 0.0, "site_moments_μB": {"Mn1": [4.16, -4.16], "Mn2": [4.16, -4.16], "W1": [0.39, -0.39]}, "with_spin_orbit": {"sizes_of_spin_moments_μB": {"Mn": 4.16, "W": {"from": 0.02, "to": 0.37}}}, "without_it_on_the_same_k_points": {"sizes_of_spin_moments_μB": {"Mn": 4.16, "W": {"from": 0.02, "to": 0.39}}}, "list_of_orders": [{"order": "the ground state's order (spins opposed in none of the Mn2–W1 pairs at 3.94 Å, none of the Mn1–W1 pairs at 3.99 Å, all of the Mn2–W1 pairs at 4.05 Å and 2/3 of the Mn1–Mn1 pairs at 5.70 Å)", "energy_meV_per_magnetic_atom": -20}, {"order": "spins opposed in none of the Mn2–W1 pairs at 3.94 Å, none of the Mn1–W1 pairs at 3.99 Å, all of the Mn2–W1 pairs at 4.05 Å and none of the Mn1–Mn1 pairs at 5.70 Å", "energy_meV_per_magnetic_atom": -20}, {"order": "spins opposed in none of the Mn2–W1 pairs at 3.94 Å, all of the Mn1–W1 pairs at 3.99 Å, all of the Mn2–W1 pairs at 4.05 Å and 2/3 of the Mn1–Mn1 pairs at 5.70 Å", "energy_meV_per_magnetic_atom": -19.2}, {"order": "spins opposed in all of the Mn2–W1 pairs at 3.94 Å, all of the Mn1–W1 pairs at 3.99 Å, all of the Mn2–W1 pairs at 4.05 Å and 2/3 of the Mn1–Mn1 pairs at 5.70 Å", "energy_meV_per_magnetic_atom": -16.0}, {"order": "parallel spins", "energy_meV_per_magnetic_atom": 0}]}, "ground_state": {"method": "r²SCAN+U", "program": "dft", "energy_above_hull_meV_per_atom": 18}, "notes_on_the_results": {"notes": ["By their coarse meshes of k-points, the list's energies can be several meV off.", "Another structure of this formula, one from the Materials Project in space group P1, lies 6 meV per atom below the crystal.", "The lowest calculated mixture of competing phases rests on the fitted energy of W, with which that metal's compounds are usually off by 0.1 eV for each of its atoms, and seldom by over 0.3. Alloys and other metal-rich compounds of W are left out in r²SCAN+U, and one of them might lower the mixture.", "Spins are parallel out to 3.99 Å, and opposed in all of the Mn2–W1 pairs at 4.05 Å and in all of the Mn2–Mn2 pairs at 5.60 Å. The spins form alternating (010) layers, 2.9 Å apart. The pairs that O bridges at over 140° are Mn–O–W at 3.94 Å (154°) and 3.99 Å (157°), all parallel; and Mn–O–W at 4.05 Å (149 to 159°), all opposed.", "This is the lowest state found from 40 collinear starts. The list's distances and energies, per magnetic atom, are from rougher runs with fewer k-points, on the structure relaxed from parallel spins. With the full k-points, and relaxed only where that promised a gain, this state lies 20 meV per magnetic atom below parallel spins. Relaxing this order promised next to no gain, so its structure is the one to which the parallel start relaxed. The list leaves out further states, from −18.9 up. The atoms that count as magnetic here are all of the Mn and half of the W.", "The electrons with a U may settle in several states, and this is the lowest that a search found in this cell."]}}